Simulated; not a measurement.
{"formula": "Zr3TaN2", "space_group": "Cmcm", "property": "electric field gradients and quadrupole couplings", "method": {"name": "r²SCAN", "program": "dft", "known_error": "In our tests on 74 crystals, 83 quadrupole couplings of various elements lay typically 10% from the measured ones, and within 25% four times in five, though small ones can be far off."}, "notes": ["The gradients are for atoms at rest. Vzz is the tensor's principal value of largest size. A coupling is the size of eQVzz/h, for the isotope's tabulated quadrupole moment Q (Stone, IAEA, INDC(NDS)-0833, 2021). A site's number counts its element's sites in the structure's order.", "Spin–orbit coupling is left out, which can move the gradients at and beside Ta. In our tests it moved some heavy elements' by next to nothing, and Bi's in Bi₂Se₃ by over half."], "caution": "Some of these results are doubtful; see the notes after them.", "structure": {"cell": {"a": 7.669, "b": 7.399, "c": 6.491}, "sites": [["Zr", "4c", 0, 0.2084, 0.25], ["Zr", "8e", 0.2932, 0, 0], ["Ta", "4c", 0, 0.8004, 0.25], ["N", "4a", 0, 0, 0], ["N", "4c", 0, 0.5115, 0.25]], "relaxed_in": "r²SCAN", "starting_structure": "a calculated one from the Alexandria database"}, "values": {"sites": {"Zr1": {"Vzz_1e21_V_per_m2": 12.8, "asymmetry": 0.34, "isotope": "91Zr", "quadrupole_coupling_size_MHz": 54.6, "highest_NQR_line_MHz": 16.0}, "Zr2": {"Vzz_1e21_V_per_m2": 6.99, "asymmetry": 0.64, "isotope": "91Zr", "quadrupole_coupling_size_MHz": 29.7, "highest_NQR_line_MHz": 8.34}, "Ta": {"Vzz_1e21_V_per_m2": 20.4, "asymmetry": 0.79, "isotope": "181Ta", "quadrupole_coupling_size_MHz": 1562, "highest_NQR_line_MHz": 312}, "N1": {"Vzz_1e21_V_per_m2": 0.94, "asymmetry": 0.08, "Vzz_axis": "towards a neighbouring Ta", "isotope": "14N", "quadrupole_coupling_size_MHz": 0.463, "highest_NQR_line_MHz": 0.357}, "N2": {"Vzz_1e21_V_per_m2": -0.08, "asymmetry": 0.36, "Vzz_axis": "along b (along its bonds to Ta and Zr)", "isotope": "14N", "quadrupole_coupling_size_MHz": 0.039, "highest_NQR_line_MHz": 0.033}}}, "ground_state": {"method": "r²SCAN", "program": "dft", "energy_above_hull_meV_per_atom": 83, "magnetic_order": "none"}, "notes_on_the_results": {"notes": ["At N2, a coarser mesh of k-points changes the gradient by 19%.", "By Löwdin's projections, N1's p orbital along the axis of Vzz holds 1.38 electrons, and the two across it 1.40 each on average; N2's p orbital along the axis of Vzz holds 1.39 electrons, and the two across it 1.40 each on average. These counts move charge from anions to cations, so they compare only between sites with like neighbours, and to about 0.03 electron. In our tests an imbalance of under 0.2 electron followed the gradient poorly.", "At Zr1, Zr2 and Ta, a coarser mesh of k-points may change the gradient by up to a quarter, or by 0.04 × 10²¹ V/m² where it is small."]}, "run_times": {"this_property": ["r²SCAN single point with electric field gradients, 2 runs (12 atoms): 8 s (500 k-points) and 11 s (1,008 k-points) on 16 vCPUs (AMD EPYC).", "r²SCAN single point (12 atoms, 500 k-points): 12 s on 16 vCPUs (AMD EPYC).", "Together these used 8.3 vCPU-minutes."]}}